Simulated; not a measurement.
{"formula": "CaGeF6", "space_group": "Fm-3m", "property": "orbital make-up of the electronic states", "method": {"name": "r²SCAN, with Löwdin's projections of the states", "program": "our DFT code", "known_error": "In our tests on 61 crystals, our DFT code and VASP agreed within 0.05 eV on a centre and 1 point on a share nine times in ten, but another choice of orbitals often changes a share by 10 to 60% of itself, and typically moves a centre by 0.1 eV, or by 0.3 for an early metal's d and 0.7 for a metal's p."}, "notes": ["Our DFT code projects the states on free atoms' orbitals, made orthogonal by Löwdin's method, and our own script averages over energy, so counts and shares are approximate.", "A shell's centre is the mean energy of the middle 80% of its filled states, over all its element's atoms, and its marks are the means around their 10% and 90% points. Its count includes its share of the bonds, so a formally empty shell has one too.", "What a shell has below the lowest energy that is counted, as in the 2s bands of N, O and F, is left out, so its count can be short.", "Energies are from the valence-band top, and states are counted down to −12 eV, or −17 for Ge 4s. A shell may have gaps between its marks, so its centre is a mean and needn't be a level. Weight in a distant band can pull a mark far out, and the centre too.", "The shares of the highest filled and the lowest empty state are means over any states that are degenerate with them. Those within 0.3 eV can differ, since a flatter band nearby can outweigh that state.", "The empty d shell of Ca is projected on for the shares, and not for the counts.", "The d shell of Ca is wide enough to take in part of the neighbours' states, so its weight in the filled states can be too high.", "The remaining notes are on the crystal's structure and ground state.", "The gap of a halide in r²SCAN is typically 25 to 35% too narrow, by our tests."], "caution": "Some of these results are doubtful; see the notes after them.", "structure": {"cell": {"a": 8.081}, "sites": [["Ca", "4a", 0, 0, 0], ["Ge", "4b", 0.5, 0.5, 0.5], ["F", "24e", 0.2776, 0, 0]], "relaxed_in": "r²SCAN", "starting_structure": "a calculated one from the Open Quantum Materials Database"}, "values": {"filled_shells": {"Ge 4s": {"electrons_per_atom": 0.5, "centre_eV": -6.41, "lower_mark_eV": -6.5, "upper_mark_eV": -6.3}, "Ge 4p": {"electrons_per_atom": 0.7, "centre_eV": -3.66, "lower_mark_eV": -3.8, "upper_mark_eV": -2.4}, "F 2p": {"electrons_per_atom": 5.7, "centre_eV": -1.43, "lower_mark_eV": -3.9, "upper_mark_eV": -0.2}}, "shares_within_0.3_eV_of_the_valence_band_top_percent": {"F 2p": 99}, "shares_within_0.3_eV_of_the_conduction_band_bottom_percent": {"Ge 4s": 29, "F 2p": 12, "the rest": 59}, "shares_of_the_highest_filled_state_percent": {"F 2p": 100}, "shares_of_the_lowest_empty_state_percent": {"Ge 4s": 27, "F 2p": 10, "the rest": 63}}, "ground_state": {"method": "r²SCAN", "program": "our DFT code", "energy_above_hull_meV_per_atom": 7, "magnetic_order": "none"}, "notes_on_the_results": {"notes": ["The rest of the states lies in shells that aren't named, such as most elements' outer s, or in no orbital, as between the atoms. At the conduction-band bottom it is so large that the named shells are a poor description. Most metals' empty p shells aren't projected on, so their neighbours' counts and shares take in part of that weight.", "The remaining notes are on the crystal's structure and ground state.", "The crystal lies 7 meV per atom above another structure of this formula, one built by analogy with a form of CaSnF₆, in space group R-3."]}, "run_times": {"this_property": ["Our DFT code, r²SCAN single point with density of states, 2 runs (8 atoms, 6×6×6 k-mesh, 12×12×12 k-mesh for the density of states): 10 to 11 s each on 4 vCPUs (AMD EPYC).", "Of these, the runs added for the analysis of the shells (methods run: r²SCAN) used 40 vCPU-seconds.", "Of these, the runs added for the analysis of the band edges (methods run: r²SCAN) used 44 vCPU-seconds.", "A calculation may also rest on runs that weren't added for it."]}}